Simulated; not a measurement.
{"material": "amorphous Al₀.₉Sn₀.₁O₀.₉₄N₀.₄ on GaN", "family": "amorphous insulators on GaN and silicon carbide", "design": {"channel": "GaN", "host": "Al", "guest": "Sn", "share": 0.1, "nitrogen": 0.3}, "what": "one cell of amorphous Al₀.₉Sn₀.₁O₀.₉₄N₀.₄", "formula": "Al47Sn5N21O49", "method": "Quenched from the melt with the learned potential PET-MAD, which also gave the vibrations, and relaxed with its cell in r²SCAN (our DFT code). The gap with vibrations is from one snapshot, so its difference from the gap at rest is noisy. A gap is at Γ. It passes over one filled level for every 20 anions, and up to as many empty ones that are spread over fewer than ten atoms. The optical permittivity is from r²SCAN in VASP.", "check_against_measurements": {"summary": "Barriers for holes were compared with 18 photoemission values from three groups, mostly of simple oxides on GaN. A change of insulator within one group's values was 0.63 eV off, against 1.03 eV for predicting no change, but among the metal oxides alone it was hardly better than predicting no change. Barriers for electrons failed the same check (1.6 eV off, no better than no change), and oxynitrides, the interface's own dipole and the other properties are unchecked.", "properties": {"barrier for holes": {"bar": "missed, with an error in a change of 0.63 eV, where 0.5 was allowed and predicting no change gives 1.03", "least_change_taken_as_resolved": "0.65 eV"}}, "failed": {"barrier for electrons": "an error in a change of 1.63 eV, against a bar of 0.50 and 1.60 for predicting no change"}}, "known_limit": "Against 12 measured cases on GaN and SiC, ten of this method's conduction edges were within about 0.8 eV, as often high as low. MgO's was about 3 eV too low, and that of an oxide of Al and Ti 1.5 eV too high. So a change in the barrier for electrons between insulators was no better than predicting none.", "caveats": ["By our own rule, a cell is partly crystallised if its cations' strongest Bragg peak is over half a perfect crystal's. Glassy ones have 0.15 to 0.4 of it, and some lie between.", "The hybrid's gaps of these glasses can miss those of real films by about 2 eV either way. Silica's is 9.9 eV against a measured 8.9 (Afanas'ev and Stesmans, 2000), and MgO's barriers on GaN are 2.3 eV for holes and 0.1 for electrons, against a measured 1.2 and 2.8 (Supardan and colleagues, 2019)."], "quench_ps": 14.4, "partly_crystallised": false, "gap_ev": {"r2scan": 2.757, "hse06": 3.663, "dielectric_dependent_pbe0": 4.805, "dielectric_dependent_pbe0_with_vibrations": 4.59}, "cations": {"Al": {"anions_around": 4.298, "median_bond_angstrom": 1.848}, "Sn": {"anions_around": 5.0, "median_bond_angstrom": 2.06}}, "largest_force_left_ev_angstrom": 0.031, "structure_from_learned_potential": {"lattice_angstrom": [[11.231, 0.0, 0.0], [0.0, 11.231, 0.0], [0.0, 0.0, 11.231]], "sites_fractional": [["Al", 0.505, 0.629, 0.2173], ["Al", 0.0949, 0.5696, 0.9155], ["O", 0.7819, 0.7868, 0.2538], ["Al", 0.7025, 0.2566, 0.0083], ["N", 0.7399, 0.4154, 0.0303], ["N", 0.0638, 0.8437, 0.7363], ["N", 0.6585, 0.0399, 0.5439], ["Al", 0.115, 0.8475, 0.5776], ["Al", 0.5778, 0.2028, 0.7717], ["N", 0.1661, 0.1721, 0.0488], ["Al", 0.8489, 0.2789, 0.3809], ["N", 0.5343, 0.7813, 0.1601], ["Al", 0.674, 0.0866, 0.3933], ["N", 0.1524, 0.512, 0.6024], ["N", 0.725, 0.9613, 0.0815], ["N", 0.1289, 0.6008, 0.0773], ["Al", 0.5501, 0.6941, 0.5769], ["Al", 0.7717, 0.66, 0.5492], ["N", 0.433, 0.302, 0.756], ["Al", 0.7406, 0.9008, 0.5359], ["O", 0.0185, 0.7554, 0.4912], ["O", 0.9678, 0.3429, 0.2956], ["O", 0.3642, 0.1675, 0.2607], ["O", 0.138, 0.1874, 0.3372], ["Al", 0.4248, 0.289, 0.3781], ["Al", 0.3377, 0.4218, 0.8306], ["O", 0.1357, 0.9317, 0.957], ["O", 0.9543, 0.8127, 0.0476], ["Al", 0.3929, 0.6891, 0.8029], ["O", 0.9501, 0.0526, 0.6528], ["O", 0.2399, 0.7522, 0.5639], ["Al", 0.1883, 0.8306, 0.8481], ["Al", 0.9881, 0.1706, 0.0274], ["Sn", 0.5237, 0.4321, 0.6543], ["O", 0.9354, 0.1885, 0.4811], ["Al", 0.7684, 0.633, 0.2727], ["O", 0.4737, 0.3796, 0.2571], ["N", 0.8707, 0.586, 0.1518], ["Al", 0.589, 0.0164, 0.9967], ["Al", 0.3941, 0.881, 0.1715], ["O", 0.1908, 0.9892, 0.2006], ["O", 0.6752, 0.3306, 0.7187], ["O", 0.6013, 0.9938, 0.2882], ["Al", 0.2144, 0.1755, 0.4837], ["O", 0.6565, 0.7701, 0.4903], ["Al", 0.8124, 0.8498, 0.9926], ["O", 0.2919, 0.8228, 0.0744], ["Al", 0.1659, 0.0803, 0.9168], ["O", 0.357, 0.1327, 0.549], ["O", 0.8521, 0.8893, 0.8478], ["N", 0.2258, 0.3875, 0.1902], ["N", 0.4943, 0.0652, 0.7301], ["Sn", 0.8831, 0.404, 0.151], ["Al", 0.6497, 0.4543, 0.4277], ["O", 0.3345, 0.8428, 0.7932], ["Al", 0.6136, 0.3904, 0.1725], ["O", 0.7161, 0.7128, 0.981], ["O", 0.1108, 0.5171, 0.3522], ["O", 0.3563, 0.4109, 0.9884], ["Al", 0.3574, 0.157, 0.7102], ["Al", 0.1449, 0.3499, 0.3296], ["Al", 0.3866, 0.4471, 0.1434], ["O", 0.6336, 0.1527, 0.9113], ["Al", 0.2195, 0.143, 0.2057], ["N", 0.3816, 0.5442, 0.7217], ["Al", 0.821, 0.0708, 0.1645], ["Al", 0.3604, 0.8035, 0.4732], ["O", 0.5992, 0.232, 0.1278], ["O", 0.4177, 0.6548, 0.4967], ["Sn", 0.9195, 0.719, 0.7565], ["O", 0.551, 0.1863, 0.3712], ["N", 0.8868, 0.5686, 0.6307], ["O", 0.2439, 0.1023, 0.7923], ["O", 0.943, 0.3395, 0.6946], ["N", 0.1291, 0.9803, 0.4753], ["O", 0.7304, 0.3882, 0.285], ["N", 0.1664, 0.4228, 0.8475], ["O", 0.5152, 0.3828, 0.4823], ["O", 0.7893, 0.15, 0.301], ["O", 0.2757, 0.3232, 0.4326], ["Sn", 0.0205, 0.5772, 0.5012], ["Al", 0.1037, 0.3884, 0.6953], ["N", 0.934, 0.6025, 0.8941], ["Al", 0.9673, 0.9774, 0.7899], ["Al", 0.9208, 0.8046, 0.3593], ["Al", 0.8063, 0.4164, 0.646], ["O", 0.78, 0.3713, 0.4943], ["O", 0.4347, 0.6674, 0.9511], ["Al", 0.5114, 0.1244, 0.2223], ["Al", 0.6598, 0.8735, 0.2094], ["O", 0.8046, 0.7915, 0.6403], ["O", 0.5237, 0.749, 0.724], ["O", 0.8544, 0.6372, 0.4052], ["O", 0.552, 0.8904, 0.9097], ["O", 0.468, 0.0187, 0.1046], ["O", 0.5413, 0.5172, 0.1094], ["O", 0.1342, 0.2433, 0.6155], ["O", 0.006, 0.1057, 0.88], ["O", 0.8318, 0.1906, 0.0615], ["Al", 0.0016, 0.6908, 0.135], ["Al", 0.5595, 0.7523, 0.9966], ["O", 0.2137, 0.6757, 0.8788], ["N", 0.0535, 0.8033, 0.253], ["Al", 0.0708, 0.9157, 0.1121], ["N", 0.6439, 0.5525, 0.5796], ["Al", 0.4985, 0.042, 0.5636], ["O", 0.9718, 0.042, 0.1298], ["Al", 0.1937, 0.5498, 0.2207], ["Al", 0.8013, 0.575, 0.9936], ["Al", 0.9808, 0.2033, 0.6301], ["Al", 0.4789, 0.9033, 0.7617], ["N", 0.3442, 0.6033, 0.1937], ["N", 0.8563, 0.9355, 0.4263], ["O", 0.3284, 0.8569, 0.3294], ["O", 0.4456, 0.8952, 0.5606], ["O", 0.9974, 0.336, 0.0318], ["Al", 0.2913, 0.6738, 0.0456], ["Al", 0.1693, 0.9016, 0.3286], ["O", 0.6243, 0.5848, 0.3206], ["Al", 0.968, 0.0309, 0.4842], ["Al", 0.2888, 0.5971, 0.5891], ["Sn", 0.1794, 0.3489, 0.0202]]}, "structure_after_r2scan": {"lattice_angstrom": [[11.234, -0.128, 0.223], [-0.128, 11.192, 0.019], [0.223, 0.019, 11.263]], "sites_fractional": [["Al", 0.5033, 0.6271, 0.219], ["Al", 0.0965, 0.5693, 0.9123], ["O", 0.7812, 0.7907, 0.2522], ["Al", 0.7053, 0.2547, 0.0089], ["N", 0.7419, 0.4132, 0.0331], ["N", 0.0669, 0.8459, 0.7379], ["N", 0.6611, 0.0433, 0.5411], ["Al", 0.1178, 0.8496, 0.5782], ["Al", 0.577, 0.2053, 0.774], ["N", 0.1655, 0.1737, 0.0485], ["Al", 0.8521, 0.2745, 0.3888], ["N", 0.5331, 0.7797, 0.1592], ["Al", 0.6668, 0.0906, 0.3913], ["N", 0.1486, 0.5153, 0.6058], ["N", 0.7271, 0.9596, 0.0807], ["N", 0.1301, 0.5966, 0.0756], ["Al", 0.5453, 0.705, 0.5688], ["Al", 0.769, 0.6633, 0.5509], ["N", 0.4334, 0.3022, 0.7568], ["Al", 0.7456, 0.9065, 0.5351], ["O", 0.0243, 0.7556, 0.4915], ["O", 0.9659, 0.3426, 0.297], ["O", 0.3608, 0.1645, 0.2604], ["O", 0.1339, 0.1848, 0.3393], ["Al", 0.4229, 0.2887, 0.3781], ["Al", 0.3362, 0.422, 0.8295], ["O", 0.1375, 0.932, 0.9598], ["O", 0.9555, 0.8118, 0.0503], ["Al", 0.3884, 0.6911, 0.8016], ["O", 0.9501, 0.0498, 0.6549], ["O", 0.241, 0.7543, 0.5647], ["Al", 0.189, 0.8333, 0.848], ["Al", 0.9876, 0.1704, 0.0302], ["Sn", 0.5223, 0.4346, 0.6507], ["O", 0.9365, 0.1892, 0.4868], ["Al", 0.7677, 0.6374, 0.274], ["O", 0.4696, 0.3801, 0.2545], ["N", 0.8702, 0.5856, 0.1526], ["Al", 0.5956, 0.0145, 0.9985], ["Al", 0.3947, 0.878, 0.1681], ["O", 0.1871, 0.9908, 0.1993], ["O", 0.6748, 0.3339, 0.7195], ["O", 0.6024, 0.9948, 0.2858], ["Al", 0.2146, 0.1663, 0.484], ["O", 0.6641, 0.7749, 0.4892], ["Al", 0.8157, 0.8461, 0.997], ["O", 0.2942, 0.8226, 0.0717], ["Al", 0.1655, 0.0813, 0.9177], ["O", 0.3587, 0.1307, 0.5498], ["O", 0.8543, 0.8854, 0.8509], ["N", 0.2245, 0.3847, 0.1914], ["N", 0.4945, 0.0653, 0.7294], ["Sn", 0.8781, 0.403, 0.1576], ["Al", 0.6498, 0.4565, 0.4258], ["O", 0.3375, 0.8478, 0.796], ["Al", 0.6123, 0.3923, 0.1702], ["O", 0.7182, 0.7083, 0.9821], ["O", 0.1102, 0.5139, 0.3559], ["O", 0.3553, 0.4141, 0.9861], ["Al", 0.3589, 0.1561, 0.7087], ["Al", 0.1449, 0.3463, 0.3343], ["Al", 0.3859, 0.4467, 0.1413], ["O", 0.6354, 0.153, 0.9105], ["Al", 0.2173, 0.1449, 0.2049], ["N", 0.379, 0.5455, 0.7181], ["Al", 0.8188, 0.0691, 0.1683], ["Al", 0.3589, 0.8032, 0.4645], ["O", 0.5984, 0.2314, 0.1288], ["O", 0.416, 0.6559, 0.4897], ["Sn", 0.9175, 0.7205, 0.7568], ["O", 0.5444, 0.1843, 0.3697], ["N", 0.8784, 0.5685, 0.6313], ["O", 0.2415, 0.0995, 0.7892], ["O", 0.9411, 0.3384, 0.6968], ["N", 0.1352, 0.9842, 0.4755], ["O", 0.7241, 0.3922, 0.2844], ["N", 0.1655, 0.4213, 0.8482], ["O", 0.5138, 0.3807, 0.4808], ["O", 0.7895, 0.1527, 0.3037], ["O", 0.2735, 0.3184, 0.4326], ["Sn", 0.02, 0.5773, 0.5047], ["Al", 0.1045, 0.3866, 0.6973], ["N", 0.9374, 0.6029, 0.8927], ["Al", 0.9699, 0.9773, 0.7912], ["Al", 0.923, 0.8016, 0.3611], ["Al", 0.8079, 0.4115, 0.6467], ["O", 0.7797, 0.3731, 0.4941], ["O", 0.4351, 0.667, 0.947], ["Al", 0.5085, 0.1227, 0.2223], ["Al", 0.6584, 0.8716, 0.2097], ["O", 0.8055, 0.7933, 0.6419], ["O", 0.5212, 0.7548, 0.7187], ["O", 0.8544, 0.6434, 0.4043], ["O", 0.5588, 0.8882, 0.9121], ["O", 0.4706, 0.0165, 0.1051], ["O", 0.5427, 0.5194, 0.1072], ["O", 0.1331, 0.2417, 0.6176], ["O", 0.0071, 0.1044, 0.883], ["O", 0.8303, 0.1874, 0.0625], ["Al", 0.0037, 0.6893, 0.1342], ["Al", 0.5617, 0.7466, 0.9965], ["O", 0.2162, 0.6773, 0.8743], ["N", 0.0545, 0.8006, 0.2514], ["Al", 0.0684, 0.917, 0.1145], ["N", 0.6357, 0.5594, 0.5716], ["Al", 0.4997, 0.0387, 0.563], ["O", 0.9698, 0.0422, 0.133], ["Al", 0.1915, 0.5468, 0.2201], ["Al", 0.8045, 0.5719, 0.9959], ["Al", 0.9798, 0.2017, 0.6342], ["Al", 0.4846, 0.9057, 0.7733], ["N", 0.3428, 0.6022, 0.1923], ["N", 0.866, 0.9353, 0.4255], ["O", 0.3245, 0.8557, 0.3231], ["O", 0.4525, 0.8918, 0.5408], ["O", 0.9963, 0.3352, 0.0386], ["Al", 0.2935, 0.673, 0.0459], ["Al", 0.1684, 0.9009, 0.3261], ["O", 0.6214, 0.5876, 0.3196], ["Al", 0.9736, 0.0323, 0.4839], ["Al", 0.2882, 0.599, 0.5888], ["Sn", 0.1771, 0.3522, 0.0232]]}, "run_times": ["r²SCAN and HSE06 on the channel's crystal in our DFT code (4 atoms): 11 s on 16 vCPUs (Intel Xeon).", "melt, quench and vibrations of the glass with PET-MAD, 6 runs (122 atoms): 2,709 to 3,276 s each on 4 vCPUs (AMD EPYC).", "r²SCAN relaxation of the glass in our DFT code, with no result: 1,036 s on 16 vCPUs (AMD EPYC).", "r²SCAN relaxation of the glass in our DFT code, 5 runs (122 atoms): 133 to 293 s each on 16 vCPUs (AMD EPYC, Intel Xeon).", "levels of the glass in our DFT code, once with HSE06 and twice with dielectric-dependent PBE0, 5 runs (122 atoms): 139 to 226 s each on 16 vCPUs (AMD EPYC).", "melt and quench of the insulator on the channel with PET-MAD, 10 runs (312 atoms): 953 to 3,172 s each on 16 vCPUs (AMD EPYC, Intel Xeon).", "r²SCAN relaxation of the stack in our DFT code, 10 runs (402 atoms): 308 to 864 s each on 16 vCPUs (AMD EPYC, Intel Xeon)."]}